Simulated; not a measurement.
{"formula": "Na3CaEu2BiSb2", "space_group": "Amm2", "property": "magnetic ground state among collinear orders", "method": {"name": "r²SCAN+rVV10", "program": "dft", "known_error": "On compounds whose moments are Eu's in our tests, it told rightly whether a magnet has a net moment or is an antiferromagnet in 40 of 65, gave a net moment to 25 of the 51 antiferromagnets, and gave moments to all 6 that have no magnetic order. Its competing phases and elements may have used any of our builds. Put on one zero, their energies agreed within 0.13 meV per atom in nine of ten, but about one magnetic run in fifty ended in another state."}, "notes": ["The moments are spins alone, and a site's is that within a sphere whose radius is about 0.4 of its atom's shortest bond.", "The values with spin–orbit coupling rest on a further run, with no atom moved and the spins started along c. All the others leave it out.", "r²SCAN can make the volume of a compound of divalent Eu 5% too small.", "r²SCAN puts europium's filled 4f states too high, so the real gap may be much wider than r²SCAN's.", "The ground state's two gaps alone don't show whether spin–orbit coupling has inverted the bands.", "With spin–orbit coupling a gap in r²SCAN+rVV10 is usually too narrow, unless the bands are inverted, so it needn't be nearer the real one than the gap without."], "caution": "Some of these results are doubtful; see the notes after them.", "structure": {"cell": {"a": 4.78, "b": 13.905, "c": 8.116}, "sites": [["Na", "2a", 0, 0, 0], ["Na", "4d", 0, 0.1223, 0.3672], ["Ca", "2b", 0.5, 0, 0.6634], ["Eu", "4e", 0.5, 0.2114, 0.032], ["Bi", "2b", 0.5, 0, 0.2476], ["Sb", "4d", 0, 0.1643, 0.7429]], "relaxed_in": "r²SCAN+rVV10", "starting_structure": "a calculated one from the Open Quantum Materials Database"}, "values": {"magnetic_order": "antiferromagnetic", "kind_of_order_is_decided_in_this_method": false, "net_moment_μB_per_formula_unit": 0.0, "site_moments_μB": {"Eu": [6.96, -6.96], "Sb": [0.05, -0.05]}, "with_spin_orbit": {"sizes_of_spin_moments_μB": {"Eu": 6.93}}, "without_it_on_the_same_k_points": {"sizes_of_spin_moments_μB": {"Eu": 6.96}}, "list_of_orders": [{"order": "the ground state's order (spins opposed in none of the Eu–Eu pairs at 4.20 Å, none at 4.78 Å and all at 5.88 Å)", "energy_meV_per_magnetic_atom": -0.9}, {"order": "parallel spins", "energy_meV_per_magnetic_atom": 0}, {"order": "spins opposed in none of the Eu–Eu pairs at 4.20 Å, all at 4.78 Å and all at 5.88 Å", "energy_meV_per_magnetic_atom": 0.7}, {"order": "spins opposed in none of the Eu–Eu pairs at 4.20 Å, all at 4.78 Å and none at 5.88 Å", "energy_meV_per_magnetic_atom": 1.1}, {"order": "spins opposed in all of the Eu–Eu pairs at 4.20 Å, none at 4.78 Å and all at 5.88 Å", "energy_meV_per_magnetic_atom": 3.5}]}, "ground_state": {"method": "r²SCAN+rVV10", "program": "dft", "energy_above_hull_meV_per_atom": 2}, "notes_on_the_results": {"notes": ["By their coarse meshes of k-points, the list's energies can be several meV off.", "The magnetic order is undecided, since the lowest states are too close to rank with confidence. One of them has a net moment of 14.0 μB per formula unit, and the values are for another. Spins are parallel out to 4.78 Å, and opposed in all of the Eu–Eu pairs at 5.88 Å and in none at 6.36 Å. The spins form alternating (110) layers, 2.3 Å apart.", "This is the lowest state found from 12 collinear starts. The list's distances and energies, per Eu, are from rougher runs with fewer k-points, on the structure relaxed from parallel spins. With the full k-points, and relaxed only where that promised a gain, this state lies 1.0 meV per Eu below parallel spins. Relaxing this order promised next to no gain, so its structure is the one to which the parallel start relaxed. The gap depends on the order: in r²SCAN+rVV10 and on the same k-points, another state, with a net moment of 14.0 μB per formula unit, has no gap. The list leaves out further states, from +1.8 up."]}}